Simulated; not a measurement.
{"film": "amorphous AlN", "guest": "Mg", "method": "Plane-wave PAW DFT in our DFT code, at Γ, in fixed periodic cells with one added atom of the guest. Many starts were proposed by a learned potential, and r²SCAN found every structure here, with a cutoff of 330 eV, coarse grids and a held total spin. Energies are single points at those structures, with a free spin and the program's search for lower electronic states, in r²SCAN, r²SCAN+rVV10 and PBEsol at 570 eV, and in HSE06 and DD-PBE0 at 510 eV. (The cutoffs are smooth, and the program's warnings quote their upper ends, 10% higher.) Another method may prefer another site, spin or path than r²SCAN's. DD-PBE0 is PBE0 with 1/ε∞ of exact exchange, here 0.23. A full shell with a wide gap was tested for a magnetic state only in r²SCAN. There is no spin–orbit coupling, and no thermal or zero-point term. A cell's highest filled and lowest empty Kohn–Sham levels are given where they lie at the guest, shifted for its images, which can put them outside the gap.", "cells": "The film is modelled by 6 periodic cells, with no surface, which were chosen from 12 for a low energy and a wide gap. First the learned potential PET-MAD-S 1.6 quenched them from the melt at a median rate of about 100 K/ps, with springs to keep hot anions from pairing. r²SCAN, in an earlier build of our DFT code, then aged each by keeping whichever of over 100 local disturbances lowered it, and r²SCAN+rVV10 relaxed it to zero stress. This record uses 3 of them.", "check_against_measurements": "We found no measured energy of solution or charge level to check these against. Ten ions' bonds in silica, two silicate glasses and As₂Se₃ were a mean of 3.7% from those in X-ray absorption, and mostly too long, which missed our mark of 3%. The measured ions have compensating charges nearby, which these lack, and six are in a glass of another composition.", "known_errors": "Cells scatter by a median 0.14 eV, and in 10 trials another seed's first search moved the stablest energy by a mean of 0.15 eV (each about 6% of a typical one), and at worst by 0.65 eV. In cells four times as large, 9 energies at charge +1 moved by a mean of 0.02 eV (about 1%), 16 at +2 by 0.10 eV (2%), and 10 at higher charges by 0.25 eV (5%), and at worst by 0.53 eV. About a tenth of charged sites have a potential that is centred away from the guest, and can be further off. VASP's r²SCAN, at the same structures, differed from 21 energies of solution by a mean of 0.04 eV (1.5%). A search twice as hard found a site over 0.1 eV lower for 16 of 81 charges, and ended that much higher for 3. Real films have rarer and deeper sites, and other defects, than a few small cells do, and their density may differ.", "film_alone": {"atoms_in_a_cell": {"Al": 54, "N": 54}, "density_g_per_cm3": 3.11, "r²SCAN_permittivity_at_Γ_as_a_median_of_three_cells": {"static": 9.71, "optical": 4.26}, "gap_at_Γ_eV": {"r²SCAN": 2.81, "r²SCAN+rVV10": 2.77, "PBEsol": 2.27, "HSE06": 3.54, "DD-PBE0": 4.12}}, "definitions": "An energy of solution is that of moving one atom from its own crystal (hcp Mg, relaxed in each semilocal method on a dense mesh), or from the vacuum, to the lowest site found in a cell. Any electrons go to or from the middle of that method's gap. A real contact sets another Fermi level, and each eV higher adds the charge × 1 eV, so a negative energy needn't mean that the metal dissolves. A charge is the whole cell's, and needn't be the guest's oxidation state. Its images are corrected by Kumagai and Oba's scheme. Charges from 0 to +2 were tried. A learned potential relaxed over 100 starts in a cell, in its voids and its bonds, and at each charge r²SCAN relaxed the lowest few and some others. The guest replaces no atom, so a slow reaction with the film could end lower. A charge has values only if r²SCAN leaves no loose electron, hole or spin in the film in at least half of the cells, though the film's own bonds may take up or give a pair of electrons. A level under 0 or over the gap lies in a band. Two of the film's atoms count as bonded up to 0.33 Å over their covalent radii's sum, unless both are Si, Ge, B or P and they share two or more N, O or C neighbours. A bond is listed as broken or made only if their distance also changes by over 0.5 Å, and a metal's contacts with metals, Si or Ge aren't listed.", "stablest_charge_at_mid-gap": {"r²SCAN": "+2", "r²SCAN+rVV10": "+2", "PBEsol": "+2", "HSE06": "+2", "DD-PBE0": "+2"}, "its_mean_energy_of_solution_eV": {"from_its_crystal": {"r²SCAN": 0.12, "r²SCAN+rVV10": -0.03, "PBEsol": -0.21}, "from_the_free_atom": {"r²SCAN": -1.59, "r²SCAN+rVV10": -1.84, "PBEsol": -1.92, "HSE06": -1.85, "DD-PBE0": -1.83}}, "mean_charge_levels_over_the_valence_edge_eV": {"r²SCAN": {"+2/0": 1.76}, "r²SCAN+rVV10": {"+2/0": 1.75}, "PBEsol": {"+2/0": 1.55}, "HSE06": {"+2/0": 2.33}, "DD-PBE0": {"+2/0": 2.62}}, "methods_agree_on": {"the_stablest_charge": true, "the_sign_from_its_crystal": false, "the_sign_from_the_free_atom": true}, "by_charge": {"0": {"mean_from_its_crystal_eV": {"r²SCAN": 0.82, "r²SCAN+rVV10": 0.71, "PBEsol": 0.63}, "mean_from_the_free_atom_eV": {"r²SCAN": -0.89, "r²SCAN+rVV10": -1.1, "PBEsol": -1.08, "HSE06": -0.73, "DD-PBE0": -0.71}, "r²SCAN_lowest_sites": {"cell 1": {"from_its_crystal_eV": 1.21, "film's_bonds_changed": {"broken": {"Al–N": 4}, "made": {"Al–N": 4}}, "neighbours_Å": "N 1.99, N 2.03, Al 2.73, Al 2.84, Al 3.17", "guest's_Bader_charge_e": 1.57, "cell's_moment_μB": 0, "highest_filled_level": {"over_the_film's_valence_edge_eV": 0.94, "share_on_the_guest": 0.2}, "atoms_within_3.6_Å_of_the_guest_xyz": "N 1.85 -0.64 0.39; N -1.62 -0.01 1.22; Al -2.48 -1.12 0.02; Al 0.11 2.49 -1.10; Al 1.73 -0.26 2.13; Al 0.66 -0.42 -2.73; N -1.29 -2.60 -0.10; N 0.40 -1.57 2.53; Al 2.22 -2.14 -0.64; Al 0.12 -2.92 1.23; Al -1.21 -0.75 2.90; N -2.76 -0.31 -1.66; N 1.13 -2.19 -2.19; Al -2.10 1.21 -2.48; Al 3.48 0.08 -0.01; Al -2.37 1.37 2.17; N -1.68 2.70 -1.47; N 2.30 1.57 2.25"}, "cell 2": {"from_its_crystal_eV": 0.71, "film's_bonds_changed": {"broken": {"Al–N": 5}, "made": {"Al–N": 2}}, "neighbours_Å": "N 2.07, N 2.08, N 2.13, N 2.39, N 2.63, Al 2.91", "cell's_moment_μB": 0, "atoms_within_3.6_Å_of_the_guest_xyz": "N -1.23 -1.62 0.39; N -1.21 1.23 1.18; N -0.46 0.68 -1.96; N 1.51 -1.42 -1.19; N 1.96 0.71 1.60; Al 0.09 -0.97 -2.49; Al -2.74 -0.65 0.26; Al 1.95 2.12 0.46; Al -0.68 -2.17 2.12; N 2.35 1.64 -1.26; Al 0.84 1.93 -2.34; N 1.12 -2.41 1.85; Al 2.07 -0.95 2.30; Al 1.40 -2.93 0.04; Al 3.08 -0.15 -1.17; Al -1.24 0.67 3.00; Al -1.37 -3.01 -0.80; Al -2.09 1.41 -2.36; Al -2.52 2.36 0.50; Al -0.43 2.89 1.96; N -1.38 -2.19 -2.50"}, "cell 3": {"from_its_crystal_eV": 0.55, "film's_bonds_changed": {"broken": {"Al–N": 2}}, "neighbours_Å": "N 2.02, N 2.04, N 2.21, N 2.34, Al 2.67", "guest's_Bader_charge_e": 1.69, "cell's_moment_μB": 0, "atoms_within_3.6_Å_of_the_guest_xyz": "N -0.46 1.54 1.23; N 1.73 0.16 -1.07; N -1.70 -0.82 -1.15; N -1.05 -1.14 1.76; Al -1.62 -2.10 0.32; Al -1.72 0.54 2.09; N 2.03 -0.92 1.65; Al 0.57 -2.08 1.80; Al -0.55 2.77 -0.09; Al 2.79 0.33 0.46; Al 1.43 1.48 -2.38; Al 1.01 1.98 2.27; Al 2.21 -1.48 -1.75; Al -0.64 -0.53 -3.07; Al -3.03 0.74 -0.78; N -2.06 2.25 -1.20; N -0.08 -3.26 0.55; N 0.98 2.96 -1.26; N 2.53 2.03 1.15; N -3.32 0.62 1.07"}}}, "+2": {"mean_from_its_crystal_eV": {"r²SCAN": 0.12, "r²SCAN+rVV10": -0.03, "PBEsol": -0.21}, "mean_from_the_free_atom_eV": {"r²SCAN": -1.59, "r²SCAN+rVV10": -1.84, "PBEsol": -1.92, "HSE06": -1.85, "DD-PBE0": -1.83}, "r²SCAN_lowest_sites": {"cell 1": {"from_its_crystal_eV": -0.03, "charge_correction_in_that_eV": 0.61, "film's_bonds_changed": {"broken": {"Al–N": 4}, "made": {"Al–N": 3}}, "neighbours_Å": "N 2.00, N 2.05, N 2.15, N 2.44, Al 2.44, Al 2.46, N 2.58", "guest's_Bader_charge_e": 1.7, "cell's_moment_μB": 0, "atoms_within_3.6_Å_of_the_guest_xyz": "N 1.25 1.39 0.70; N -0.87 -1.65 0.86; N -1.97 0.54 -0.67; N 1.92 -0.95 -1.17; Al 1.95 1.03 -1.04; Al -1.84 -1.42 -0.81; N 0.41 1.40 -2.13; N -0.56 -1.76 -2.17; Al -1.18 2.12 -1.50; Al -1.25 -0.62 2.50; Al 0.01 -0.20 -3.05; Al 0.54 -2.89 1.03; Al 2.11 0.53 2.24; Al 0.42 3.02 0.91; N 0.33 0.18 3.27; Al 1.13 -2.57 -1.81; Al 3.07 -1.46 0.23; Al -3.14 1.14 0.74; N -2.54 0.61 2.37"}, "cell 2": {"from_its_crystal_eV": -0.24, "charge_correction_in_that_eV": 0.61, "film's_bonds_changed": {"broken": {"Al–N": 8}, "made": {"Al–N": 9}}, "neighbours_Å": "N 1.97, N 1.99, N 2.05, N 2.35", "guest's_Bader_charge_e": 1.69, "cell's_moment_μB": 0, "atoms_within_3.6_Å_of_the_guest_xyz": "N -0.94 -1.60 -0.65; N -0.82 1.71 -0.60; N 1.95 -0.57 -0.32; N 0.64 0.60 2.19; Al 2.18 0.59 1.19; Al -2.39 1.52 0.45; Al 1.70 -2.43 0.10; Al 0.52 2.95 -0.22; Al -1.09 -2.66 0.88; Al -0.93 -0.06 2.89; Al -1.14 1.43 -2.46; N 2.22 2.13 0.11; Al -2.47 -1.10 -1.55; Al -0.04 -2.28 -2.17; Al 2.87 0.99 -1.11; N -1.61 -1.70 2.40; N -2.41 0.96 2.26; N -3.47 0.44 -0.71"}, "cell 3": {"from_its_crystal_eV": 0.63, "charge_correction_in_that_eV": 0.75, "film's_bonds_changed": "none", "neighbours_Å": "N 2.04, N 2.07, N 2.22, Al 2.77, Al 3.09", "guest's_Bader_charge_e": 1.69, "cell's_moment_μB": 0, "atoms_within_3.6_Å_of_the_guest_xyz": "N 1.88 0.00 -0.79; N -1.57 -0.98 -0.95; N -0.68 -1.00 1.86; Al -1.44 -2.16 0.58; Al -0.30 2.75 0.25; N -0.19 1.98 1.98; N -1.76 2.04 -0.84; Al -1.50 0.57 2.44; Al -2.87 0.57 -0.53; Al 0.84 -2.12 1.92; Al 1.63 1.32 -2.14; Al -0.47 -0.74 -2.88; Al 1.40 1.12 2.51; Al 3.05 0.20 0.65; N 2.28 -0.88 2.00; N 1.16 2.79 -0.99; Al 2.36 -1.65 -1.47; N -3.07 0.49 1.35; N 0.12 0.99 -3.26; N 0.06 -3.35 0.80; N 2.68 1.89 1.43"}}}}, "charges_with_no_value": {"+1": "In r²SCAN much of the spin lies in the film, away from the guest, in most or all of the cells."}, "doubts": ["Some of these results are doubtful; see the notes after them."], "notes_on_the_results": {"doubts": ["At charge +2 in cell 1, the film ends 0.13 eV lower in r²SCAN once the guest is taken out again, and that gain isn't counted."]}, "run_times": ["the guest's starting places, by geometry alone, 3 runs: 6 s each on 4 vCPUs (AMD EPYC).", "relaxations with a learned potential, and not DFT, 18 runs (109 atoms): 4 to 16 s each on one shared H100.", "relaxations at each charge, in r²SCAN at the searches' cutoff, in our DFT code, 3 runs (109 atoms): 283 to 964 s each on 8 vCPUs (AMD EPYC, Intel Xeon).", "single points in r²SCAN, then r²SCAN+rVV10, then PBEsol, with the search for lower states, in our DFT code, 9 runs (108 to 109 atoms): 38 to 96 s each on 8 vCPUs (AMD EPYC, Intel Xeon).", "single points in HSE06, then DD-PBE0, with the search for lower states, in our DFT code, 3 runs (108 atoms): 12 to 17 s each on one H200.", "relaxations at each charge, in r²SCAN at the searches' cutoff, in our DFT code, 2 runs (109 atoms): 42 to 85 s each on 4 vCPUs (Intel Xeon).", "single points in HSE06, then DD-PBE0, with the search for lower states, in our DFT code, 2 runs (109 atoms): 112 to 240 s each on 16 vCPUs (Intel Xeon).", "relaxations of the film with the guest taken out, in r²SCAN at the searches' cutoff, in our DFT code, 3 runs (108 atoms): 138 to 311 s each on 4 vCPUs (Intel Xeon).", "single points in r²SCAN, with the search for lower states, in our DFT code, 2 runs (108 atoms): 73 to 87 s each on 8 vCPUs (AMD EPYC, Intel Xeon).", "single points in HSE06, then DD-PBE0, with the search for lower states, in our DFT code, 4 runs (109 atoms): 16 to 19 s each on one H100.", "the free atom in r²SCAN, in our DFT code (1 atoms): 39 s on 8 vCPUs (AMD EPYC).", "the free atom in r²SCAN+rVV10, in our DFT code (1 atoms): 51 s on 8 vCPUs (AMD EPYC).", "the free atom in PBEsol, in our DFT code (1 atoms): 7 s on 8 vCPUs (AMD EPYC).", "the free atom in HSE06, in our DFT code (1 atoms): 27 s on 8 vCPUs (AMD EPYC).", "the free atom in DD-PBE0, in our DFT code (1 atoms): 65 s on 8 vCPUs (AMD EPYC).", "the guest's own crystal, relaxed in r²SCAN, in our DFT code (2 atoms): 18 s on 8 vCPUs (AMD EPYC).", "the guest's own crystal, relaxed in r²SCAN+rVV10, in our DFT code (2 atoms): 13 s on 8 vCPUs (AMD EPYC).", "the guest's own crystal, relaxed in PBEsol, in our DFT code (2 atoms): 9 s on 8 vCPUs (AMD EPYC)."]}